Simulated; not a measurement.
{"formula": "SrMo2O2(P2O7)2", "space_group": "P2_1/c", "property": "altermagnetism and spin splitting", "method": {"name": "r²SCAN+U (U = 2.7 eV on Mo)", "program": "dft", "known_error": "Its classing of a given order agreed with a second analysis for all 137 antiferromagnets in our tests, so it is as sure as the calculated order and structure."}, "notes": ["In the calculated order, spins are opposed in all of the Mo–Mo pairs at 4.67 Å and in none at 5.24 Å. The real crystal's pattern can be another.", "The remaining notes are on the crystal's structure and ground state.", "The gap in r²SCAN+U may be too narrow, but a U on Mo or W can also open a gap in a crystal that is really a metal.", "r²SCAN+U can choose the wrong magnetic order, or give one to a crystal that really has none.", "A U can give moments to a compound with one d electron that really has none, as it does the metal SrVO₃, and VO₂, whose ions really pair."], "values": {"is_altermagnet": false, "largest_spin_moment_within_a_sphere_μB": 0.44, "best_other_order_less_best_altermagnet_meV_per_magnetic_atom": -3.6}, "structure": {"cell": {"a": 7.956, "b": 7.76, "c": 12.309, "beta": 129.27}, "sites": [["Sr", "2a", 0, 0, 0], ["Mo", "4e", 0.3909, 0.2187, 0.8373], ["P", "4e", 0.038, 0.615, 0.2138], ["P", "4e", 0.3456, 0.0981, 0.5638], ["O", "4e", 0.0823, 0.1506, 0.2284], ["O", "4e", 0.0988, 0.7308, 0.6743], ["O", "4e", 0.1372, 0.0048, 0.4312], ["O", "4e", 0.2206, 0.0124, 0.8118], ["O", "4e", 0.2773, 0.2046, 0.6349], ["O", "4e", 0.369, 0.6214, 0.585], ["O", "4e", 0.4289, 0.2202, 0.5106], ["O", "4e", 0.4953, 0.0406, 0.3385]], "relaxed_in": "r²SCAN+U (U = 2.7 eV on Mo)", "starting_structure": "a calculated one from the Materials Project"}, "ground_state": {"method": "r²SCAN+U", "program": "dft", "energy_above_hull_meV_per_atom": 0, "magnetic_order": "antiferromagnetic"}, "notes_on_the_results": {"notes": ["It isn't an altermagnet, since an inversion takes one spin's atoms to the other's, which makes the two spins' bands the same at every k-point. Of the orders that were searched, the best altermagnet lies 3.6 meV per Mo higher. That compares the best order of each sort on the structure and k-points of the search's rougher runs, and so leaves out what each gains by relaxing."]}}